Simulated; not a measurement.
{"material": "amorphous As₄₄Ge₂₀Se₃₆", "nominal_atomic_percent": {"As": 44.0, "Ge": 20.0, "Se": 36.0}, "how_its_cells_were_made": "A learned potential (a NEP) cooled 6 melts of about 100 atoms (starting temperature 1200 K) at 0.7 K/ps, under 0.3 GPa, and another, PET-MAD, annealed them. VASP, in r²SCAN+rVV10 without spin, then relaxed each glass's atoms and volume at 0 K. The melts were cooled under a load, which was chosen to bring six trial glasses near their measured densities. So fast a quench leaves more disorder than a real glass has, and the composition may really crystallise or unmix.", "cell": "Number 6 of 6. One cell's values scatter about the glass's.", "atoms_in_the_cell": {"As": 44, "Ge": 20, "Se": 36}, "structure": {"method": "A learned potential's quench, last relaxed in r²SCAN+rVV10 by our DFT code.", "cubic_cell_side_angstrom": 14.109, "positions_angstrom": {"As": [[4.12, 6.22, 8.29], [3.45, 11.15, 12.11], [6.63, 2.21, 13.77], [6.22, 11.74, 10.21], [1.93, 5.9, 4.88], [1.08, 11.58, 11.5], [5.91, 9.17, 4.81], [11.09, 3.71, 9.63], [12.17, 5.91, 3.84], [6.49, 1.73, 2.57], [7.51, 13.59, 2.7], [5.57, 0.06, 13.96], [9.66, 3.26, 11.57], [2.08, 13.8, 4.21], [3.73, 9.56, 9.19], [7.16, 9.84, 11.62], [1.24, 6.05, 0.69], [0.32, 8.03, 1.75], [3.6, 12.67, 2.65], [3.87, 13.63, 12.16], [0.93, 11.84, 7.54], [5.61, 10.76, 7.97], [10.79, 5.37, 5.88], [6.31, 9.61, 2.37], [8.92, 13.79, 0.65], [6.96, 7.98, 9.82], [12.92, 6.34, 6.82], [12.56, 11.78, 7.54], [2.4, 7.92, 7.78], [3.71, 0.68, 1.38], [4.66, 7.53, 10.32], [13.03, 5.06, 0.86], [8.0, 3.55, 8.15], [9.54, 5.43, 8.77], [4.33, 13.32, 4.96], [12.68, 8.07, 5.02], [7.56, 2.52, 10.38], [13.92, 4.73, 5.22], [12.22, 13.08, 5.45], [4.58, 4.0, 2.42], [9.34, 10.29, 0.54], [3.4, 13.62, 9.67], [2.97, 4.36, 9.54], [1.12, 10.13, 0.87]], "Ge": [[14.06, 2.84, 0.84], [2.06, 0.36, 13.56], [12.29, 8.93, 11.79], [3.17, 2.69, 7.67], [5.95, 5.94, 3.02], [0.41, 9.53, 12.68], [5.57, 1.38, 4.94], [10.57, 1.52, 0.5], [8.79, 0.06, 4.71], [11.64, 2.96, 6.07], [0.9, 8.01, 4.14], [8.17, 6.06, 10.69], [0.5, 0.1, 8.12], [7.49, 9.13, 7.77], [1.16, 11.73, 5.07], [8.5, 3.18, 2.92], [11.18, 7.17, 13.11], [0.89, 7.32, 9.69], [2.27, 4.93, 2.63], [9.22, 10.68, 10.5]], "Se": [[9.79, 3.75, 0.98], [6.33, 4.53, 10.9], [12.34, 13.84, 8.78], [4.8, 7.09, 4.76], [5.09, 4.04, 0.04], [1.16, 2.83, 2.88], [0.67, 4.95, 9.38], [9.97, 12.33, 5.61], [3.48, 10.25, 0.21], [6.2, 7.48, 1.25], [10.7, 12.29, 1.12], [2.48, 9.8, 4.61], [11.12, 7.66, 1.22], [12.53, 5.24, 12.6], [1.82, 7.77, 11.84], [10.25, 1.92, 4.13], [8.83, 6.88, 12.82], [1.36, 2.57, 13.04], [8.36, 12.81, 9.88], [7.35, 11.33, 13.85], [7.29, 0.56, 6.48], [4.49, 3.37, 5.78], [11.23, 11.07, 11.7], [0.2, 12.98, 13.27], [8.06, 8.44, 5.59], [8.03, 5.19, 4.08], [12.78, 8.18, 9.54], [1.47, 0.82, 10.16], [10.83, 1.29, 12.22], [4.78, 1.14, 8.6], [1.08, 1.92, 6.7], [13.19, 11.5, 3.91], [8.6, 10.01, 2.86], [9.73, 9.57, 8.47], [10.03, 2.18, 7.97], [12.72, 0.96, 1.4]]}}, "density": {"method": "The volume that VASP's r²SCAN+rVV10 gave after the learned potential's quench.", "known_error": "It was about 4% under the measured density in 32 chalcogenide glasses and films.", "g_per_cm3": 4.49}, "thermal_conductivity": {"method": "Calculated by the harmonic theory of Allen and Feldman, in r²SCAN+rVV10 without spin, by our plane-wave PAW DFT code. That relaxed the cell's atoms again at its volume, to 0.003 eV/Å, and found its force constants by perturbation theory, at 300 eV and Γ. They were interpolated to 4×4×4 wavevectors, with the long-ranged forces of the Born charges. A mode's diffusivity sums its couplings to the others by the heat flux, and we gave that sum's delta function a Gaussian's standard deviation of 0.44 meV, which is four spacings of the lower half of the modes. The modes have Bose–Einstein statistics, and the structure is frozen at every temperature. Anharmonicity, the long free paths of sound waves, any electrons' heat and a film's interfaces are left out.", "known_error": "It usually reads low, and it failed its check on changes. For about 35 chalcogenide glasses and films at room temperature, it gave a median of about 0.75 of the measured value, and 0.6 to 1.15 for eight in ten. Most bulk selenides read about 0.7, as did Ge₂Sb₂Te₅, the best-measured film, while one laboratory's films and two Te-rich glasses mostly read high. It followed the changes among bulk Ge–Ga–Se glasses, but among like tellurides it did worse than assuming none. Other temperatures are unchecked, and many such glasses soften or crystallise below 600 K.", "at_300_k_w_per_m_k": 0.164, "along_x_y_and_z_at_300_k_w_per_m_k": [0.169, 0.155, 0.169], "by_temperature_w_per_m_k": {"100 K": 0.147, "150 K": 0.157, "200 K": 0.161, "250 K": 0.163, "300 K": 0.164, "400 K": 0.166, "500 K": 0.166, "600 K": 0.167}}, "dielectric_response": {"method": "Perturbation theory in r²SCAN+rVV10 by our DFT code, on one shifted k-point, with the ions' part from the harmonic modes at Γ. One soft mode can dominate that part in a cell.", "known_error": "These weren't checked against measurements, and defect levels in a quenched cell's gap can inflate them. In 99 chalcogenide cells the electronic constant was a median 6% above that of a method in VASP, and the static one 9%. In this cell, the program warned that the k-points may be too few for this response.", "electronic_dielectric_constant": 10.4, "static_dielectric_constant": 16.7, "mean_born_charges_e": {"As": 0.35, "Ge": 2.09, "Se": -1.59}}, "run_times": ["r²SCAN+rVV10 relaxation, perturbation theory with a field and Allen–Feldman sums in our DFT code (100 atoms): 978 s on 16 vCPUs (AMD EPYC)."]}